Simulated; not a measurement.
{"formula": "K3PaSe8", "space_group": "I-42m", "property": "electric field gradients and quadrupole couplings", "method": {"name": "r²SCAN+rVV10", "program": "dft", "known_error": "In our tests on 74 crystals, 83 quadrupole couplings of various elements lay typically 10% from the measured ones, and within 25% four times in five, though small ones can be far off."}, "notes": ["The gradients are for atoms at rest. Vzz is the tensor's principal value of largest size. A coupling is the size of eQVzz/h, for the isotope's tabulated quadrupole moment Q (Stone, IAEA, INDC(NDS)-0833, 2021). A site's number counts its element's sites in the structure's order. The gradients are calculated with harder PAW data than usual, which can change the gradients at elements other than Pa by about a tenth.", "Spin–orbit coupling is left out, which can move the gradients at and beside Pa. In our tests it moved some heavy elements' by next to nothing, and Bi's in Bi₂Se₃ by over half.", "The remaining notes are on the crystal's structure and ground state.", "Few compounds of Pa have been made, so a missing competing phase is likelier than usual.", "The gap in r²SCAN+rVV10 is typically 20 to 30% too narrow, by our tests.", "With spin–orbit coupling a gap in r²SCAN+rVV10 is usually too narrow, so it needn't be nearer the real one than the gap without."], "structure": {"cell": {"a": 8.638, "c": 9.974}, "sites": [["K", "2a", 0, 0, 0], ["K", "4d", 0, 0.5, 0.25], ["Pa", "2b", 0, 0, 0.5], ["Se", "8i", 0.146, 0.146, 0.2804], ["Se", "8i", 0.2334, 0.2334, 0.4942]], "relaxed_in": "r²SCAN+rVV10", "starting_structure": "a guess, made by putting other elements into another crystal's structure, and relaxing or resizing it with learned potentials"}, "values": {"sites": {"K1": {"Vzz_1e21_V_per_m2": 1.99, "asymmetry": 0.0, "isotope": "39K", "quadrupole_coupling_size_MHz": 2.9, "highest_NQR_line_MHz": 1.45}, "K2": {"Vzz_1e21_V_per_m2": 1.84, "asymmetry": 0.0, "isotope": "39K", "quadrupole_coupling_size_MHz": 2.68, "highest_NQR_line_MHz": 1.34}, "Pa": {"Vzz_1e21_V_per_m2": -17.2, "asymmetry": 0.0, "Vzz_axis": "along c"}, "Se1": {"Vzz_1e21_V_per_m2": 49.2, "asymmetry": 0.29}, "Se2": {"Vzz_1e21_V_per_m2": 60.5, "asymmetry": 0.18}}}, "ground_state": {"method": "r²SCAN+rVV10", "program": "dft", "energy_above_hull_meV_per_atom": 2, "magnetic_order": "none"}, "run_times": {"this_property": ["r²SCAN+rVV10 single point with electric field gradients (12 atoms, 5×5×5 k-mesh, 800 eV cutoff): 36 s on 16 vCPUs (AMD EPYC)."]}}